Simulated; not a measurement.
{"formula": "TiSn(PO4)2", "space_group": "P2_1/m", "property": "band gap", "method": {"name": "HSE06, without phonons or spin–orbit coupling, but for the values that name the coupling", "program": "dft", "known_error": "In our tests on 25 oxides of early transition metals to which it gave 2 to 4 eV, HSE06 missed the measured gap, mostly an edge of absorption, by 0.4 eV on average, and was usually too wide."}, "notes": ["HSE06's band edges were sought on its k-mesh, at points where the ground state's bands lie at or near their edges, and where its own levels pointed to a narrower gap. So a place that symmetry doesn't fix is usually taken from those bands, and is only rough.", "The change that spin–orbit coupling makes to the gap is from HSE06 made self-consistent with it.", "Coordinates of k are in the reciprocal axes of the conventional cell."], "values": {"band_gap_eV": 3.08, "gap_type": "indirect", "valence_top_at": "zone-boundary point k = (0.5, 0.5, 0)", "conduction_bottom_at": "zone-boundary point k = (0.5, 0, −0.5)", "least_direct_gap_eV": 3.16, "least_direct_gap_at": "near k = (0.5, 0.42, 0)", "band_gap_with_spin_orbit_eV": 3.07, "least_direct_gap_with_spin_orbit_eV": 3.15}, "structure": {"cell": {"a": 4.99, "b": 6.25, "c": 10.517, "beta": 100.52}, "sites": [["Ti", "2e", 0.1625, 0.25, 0.2021], ["Sn", "2e", 0.2719, 0.25, 0.6803], ["P", "2e", 0.8072, 0.25, 0.3752], ["P", "2e", 0.8806, 0.25, 0.8991], ["O", "2e", 0.1642, 0.25, 0.8662], ["O", "2e", 0.4986, 0.25, 0.3234], ["O", "2e", 0.867, 0.25, 0.5186], ["O", "2e", 0.9079, 0.25, 0.0488], ["O", "4f", 0.0543, 0.5675, 0.692], ["O", "4f", 0.28, 0.546, 0.1536]], "relaxed_in": "r²SCAN", "starting_structure": "a calculated one from the Alexandria database"}, "ground_state": {"method": "r²SCAN", "program": "dft", "energy_above_hull_meV_per_atom": 73, "band_gap_eV": 2.22, "band_gap_with_spin_orbit_eV": 2.22, "magnetic_order": "none"}, "run_times": {"this_property": ["HSE06 single point with band energies, 2 runs (24 atoms): 28 s (18 k-points, bands at 4 k-points) and 30 s (30 k-points, bands at 9 k-points) on 16 vCPUs (AMD EPYC).", "HSE06+SOC single point with band energies (24 atoms, 18 k-points, bands at 4 k-points): 76 s on 32 vCPUs (AMD EPYC).", "Together these used 56 vCPU-minutes."]}}